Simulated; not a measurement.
{"formula": "C4H4O4Br2", "space_group": "C2/c", "property": "band gap", "method": {"name": "HSE06, without phonons or spin–orbit coupling, but for the values that name the coupling", "program": "dft", "known_error": "In our tests on crystals of molecules or rare-gas atoms, HSE06's gap was 2 to 4.6 eV narrower than our G₀W₀'s and 3.8 narrower than one measured band gap, though 0.3 above one edge of absorption."}, "values": {"band_gap_eV": 5.08, "gap_type": "direct", "valence_top_at": "Γ", "conduction_bottom_at": "Γ", "least_direct_gap_eV": 5.08, "band_gap_with_spin_orbit_eV": 5.04}, "structure": {"cell": {"a": 14.183, "b": 4.968, "c": 10.831, "beta": 117.4}, "sites": [["C", "8f", 0.117, 0.0916, 0.4718], ["C", "8f", 0.2104, 0.1582, 0.446], ["H", "8f", 0.0142, 0.1828, 0.9423], ["H", "8f", 0.2471, -0.0221, 0.4301], ["O", "8f", 0.0837, 0.2508, 0.5292], ["O", "8f", 0.0774, 0.1454, 0.9252], ["Br", "8f", 0.1497, 0.3507, 0.2666]], "relaxed_in": "r²SCAN+rVV10", "starting_structure": "a measured one from the Crystallography Open Database"}, "ground_state": {"method": "r²SCAN+rVV10", "program": "dft", "energy_above_hull_meV_per_atom": 132, "band_gap_eV": 4.03, "magnetic_order": "none"}, "notes_on_the_results": {"notes": ["The gap with spin–orbit coupling is HSE06's, less the 0.04 eV that the coupling takes from the gap in r²SCAN on this structure.", "The remaining notes are on the crystal's structure and ground state.", "Its volume ends 9% smaller than in the measured structure from which it began. The calculation leaves out thermal and zero-point expansion."]}, "run_times": {"this_property": ["HSE06 single point with band energies (28 atoms, 24 k-points, bands at 4 k-points): 54 s on 16 vCPUs (Intel Xeon).", "r²SCAN single point (28 atoms, 30 k-points): 10 s on 4 vCPUs (Intel Xeon).", "r²SCAN single point (28 atoms, 120 k-points): 7 s on 16 vCPUs (AMD EPYC).", "r²SCAN single point with band energies, 2 runs (28 atoms, 30 k-points): 5 s (bands at 14 k-points) and 9 s (bands at 83 k-points) on 16 vCPUs.", "r²SCAN+SOC single point with band energies (28 atoms, 30 k-points, with a search for the band edges over many further k-points): 17 s on 16 vCPUs (Intel Xeon).", "Together these used 25 vCPU-minutes.", "Of these, the runs added for a study of the band edges with spin–orbit coupling (methods run: r²SCAN, r²SCAN+SOC) used 11 vCPU-minutes.", "A calculation may also rest on runs that weren't added for it."]}}